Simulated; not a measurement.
{"material": "ErAu on β-Ga₂O₃(010)", "family": "contacts to zinc oxide and gallium oxide", "design": {"semiconductor": "beta-Ga2O3", "face": "(010)", "contact": "ErAu"}, "name": "ErAu on β-Ga₂O₃(010)", "semiconductor": "beta-Ga2O3", "semiconductor_face": "(010)", "contact": "ErAu", "contact_structure": "relaxed from COD 1510124", "contact_space_group": "Pm-3m", "spin": "none, so any magnetic order is left out", "terminating_element": null, "segregated_element": null, "method": "Periodic cells of alternating semiconductor and contact, each with two interfaces and its own orientation of the contact, which takes the strain. The learned potential PET-MAD chose each cell's endings and arrangement. The DFT code then relaxed all but the semiconductor's middle in r²SCAN (PAW, 480 eV). That build's own runs of the bulk crystals set its energies and levels against tables of the crystals' lattices, energies of formation and HSE06 band edges. A barrier joins r²SCAN's Fermi level to the bulk's HSE06 band edges through the electrostatic potential in that middle. It and the interface energy are means of the cell's two interfaces. The interface energy is against the bulk semiconductor and the strained contact, whose strain energy is the learned potential's, at the chemical potentials given, which are in the middle of any range that is left free, and against the pure element for any added atoms. That with no reservoir has each cell at the potentials that favour it least, of those that the two crystals allow. A relaxation has settled once its forces are under 0.12 eV/Å and the next step promises under 0.03 eV, or once they are under 0.35 eV/Å and two steps have gained under 0.03 eV.", "check_against_measurements": {"summary": "This method failed its comparison with measurements on such contacts. Against published electron barriers of 28 contacts on ZnO and β-Ga₂O₃, it was 0.57 eV off (root mean square), and 0.28 eV too low on average. The difference between two contacts was 0.75 eV off, which is worse than the 0.25 eV of predicting none, as it makes barriers vary with the metal far more than measured ones do. Compounds and interface energies are unchecked. That comparison came before the search was made to favour stoichiometric faces, and a rerun of most of its cases was still worse than predicting none. The calculated gaps of ZnO and β-Ga₂O₃ are only 2.50 and 4.19 eV, against a measured 3.35 (as quoted in Allen's thesis, University of Canterbury, 2008) and 4.88 (as quoted by Mock et al., Physical Review B 96, 245205, 2017), so hole barriers are probably too low. So these values are this method's, and aren't known to be a real contact's.", "properties": {}}, "notes": ["the 4f electrons of Er are held in the core, as for a trivalent atom", "every interface is clean and at 0 K; the search lets the outer 3 to 4 Å of each crystal mix, which for a reactive metal can take up most or all of the contact, as that may be only 11 Å thick", "the search is short and can miss the lowest arrangement, and the barriers have no image lowering or band bending", "the k-mesh is shifted to leave out the zone's centre, so states at a band's very edge aren't sampled; a negative barrier means that the Fermi level lies in the band, and its size is rough", "the learned potential was given Y in place of Er", "in choosing the cells, any more or less O than a stoichiometric face has was priced at whichever end of the semiconductor's range of chemical potentials favours it least"], "caution": "Some of these results are doubtful; see the notes after them.", "electron_barrier_eV": -0.0, "hole_barrier_eV": 4.19, "hse06_band_gap_eV": 4.19, "interface_energy_J_per_m2": -2.27, "interface_energy_with_no_reservoir_J_per_m2": -1.33, "values_are": "means over the cells", "cells_without_a_result": 0, "barrier_standard_error_eV": 0.27, "barrier_standard_error_is": "from the 0.27 eV by which such a contact's cells usually scatter", "chemical_potentials_against_the_elements_eV": {"Ga": -2.61, "O": -1.74, "Er": -0.94, "Au": -0.94}, "cells": [{"contact_face": "(110)", "contact_strains_percent": [4.9, -6.8], "area_angstrom2": 69.1, "formula": "Au24Er27Ga62O96", "electron_barrier_eV": -0.0, "hole_barrier_eV": 4.19, "interface_energy_J_per_m2": -2.27, "k_mesh": [6, 2, 1], "largest_force_eV_per_angstrom": 0.073, "relaxation_settled": true, "thickest_mixed_layer_angstrom": 4.0, "contact_atoms": 51, "contact_atoms_over_3.6_angstrom_from_the_semiconductors": 20, "structure_from_the_learned_potential": {"lattice_angstrom": [[5.808, 0.0, 0.0], [2.884, 11.902, 0.0], [3.264, 6.526, 42.25]], "species": ["Au", "Au", "Au", "Er", "Er", "Er", "Au", "Au", "Ga", "Er", "Au", "Au", "Ga", "Au", "Er", "O", "Er", "O", "O", "O", "Er", "Er", "Er", "O", "O", "O", "O", "O", "O", "Ga", "Ga", "Ga", "O", "Ga", "O", "O", "Ga", "O", "Ga", "O", "O", "Ga", "O", "O", "Ga", "Ga", "Ga", "Ga", "Ga", "O", "O", "O", "O", "O", "O", "Ga", "Ga", "Ga", "Ga", "O", "O", "O", "O", "O", "O", "Ga", "Ga", "Ga", "Ga", "O", "O", "O", "O", "O", "O", "Ga", "Ga", "Ga", "Ga", "O", "O", "O", "O", "O", "O", "Ga", "Ga", "Ga", "Ga", "O", "O", "O", "O", "O", "O", "Ga", "Ga", "Ga", "Ga", "O", "O", "O", "O", "O", "O", "Ga", "Ga", "Ga", "Ga", "O", "O", "O", "O", "O", "O", "Ga", "Ga", "Ga", "Ga", "O", "O", "O", "O", "O", "O", "Ga", "Ga", "Ga", "Ga", "O", "O", "O", "O", "O", "O", "Ga", "Ga", "O", "Ga", "Ga", "O", "O", "O", "O", "O", "Ga", "Ga", "O", "O", "O", "O", "Ga", "O", "O", "Ga", "O", "O", "Ga", "Ga", "O", "Ga", "Ga", "O", "O", "O", "Er", "Er", "O", "O", "O", "Er", "O", "O", "O", "Ga", "Er", "Er", "Er", "Au", "Ga", "Au", "Au", "Au", "Ga", "Ga", "Er", "Er", "Er", "Er", "Au", "Au", "Au", "Au", "Er", "Er", "Er", "Er", "Au", "Au", "Au", "Au", "Er", "Er", "Er", "Er", "Au", "Au", "Au", "Au"], "cartesian_positions_angstrom": [[2.203, 1.162, -16.609], [7.16, 4.786, -16.556], [6.008, 10.322, -16.131], [4.262, 5.008, -16.057], [6.93, 7.523, -15.5], [0.208, -0.788, -15.84], [3.984, 8.166, -15.475], [4.769, 2.084, -15.661], [7.27, 9.909, -13.75], [1.435, 2.855, -14.265], [3.074, 0.376, -13.91], [5.634, 5.54, -13.512], [1.354, 7.588, -12.517], [2.733, 5.55, -13.678], [4.434, 9.334, -12.552], [6.525, 2.453, -12.268], [4.447, 2.587, -12.166], [2.884, 8.155, -11.445], [5.745, 8.091, -11.004], [4.0, 10.92, -10.894], [4.098, 6.206, -10.915], [1.703, 1.133, -10.884], [7.469, 10.192, -10.781], [4.024, 0.535, -10.807], [3.673, 3.963, -10.741], [6.057, 1.779, -9.263], [5.646, 5.974, -9.282], [2.783, 5.964, -9.183], [2.763, 2.075, -9.049], [4.375, 1.154, -9.059], [4.307, 10.529, -9.011], [2.969, 4.054, -8.981], [5.987, 9.822, -9.061], [5.858, 7.824, -9.003], [2.695, 9.755, -8.928], [4.4, 11.788, -7.67], [5.784, 4.946, -7.734], [1.514, 3.891, -7.695], [2.93, 6.995, -7.662], [4.504, 7.958, -7.637], [4.228, 3.966, -7.59], [1.353, 1.862, -7.631], [4.325, 0.054, -7.599], [7.137, 7.955, -7.578], [7.305, 10.02, -7.484], [4.341, 10.836, -6.061], [4.341, 1.093, -6.054], [2.988, 4.074, -6.034], [5.708, 7.798, -6.035], [2.748, 9.926, -6.05], [5.973, 1.929, -6.124], [5.916, 9.824, -6.086], [2.753, 2.075, -6.123], [2.865, 5.995, -6.106], [5.842, 5.881, -6.131], [5.802, 4.873, -4.557], [2.89, 7.029, -4.557], [7.328, 10.013, -4.557], [1.364, 1.888, -4.557], [4.192, 3.996, -4.557], [4.5, 7.906, -4.557], [1.58, 3.888, -4.557], [7.111, 8.013, -4.557], [4.309, 0.045, -4.557], [4.382, 11.857, -4.557], [4.339, 10.824, -3.038], [4.352, 1.078, -3.038], [2.982, 4.062, -3.038], [5.709, 7.839, -3.038], [2.729, 9.947, -3.038], [5.962, 1.955, -3.038], [5.926, 9.839, -3.038], [2.766, 2.062, -3.038], [2.847, 5.996, -3.038], [5.844, 5.906, -3.038], [5.802, 4.873, -1.519], [2.89, 7.029, -1.519], [7.328, 10.013, -1.519], [1.364, 1.888, -1.519], [4.192, 3.996, -1.519], [4.5, 7.906, -1.519], [1.58, 3.888, -1.519], [7.111, 8.013, -1.519], [4.309, 0.045, -1.519], [4.382, 11.857, -1.519], [4.339, 10.824, 0.0], [4.352, 1.078, 0.0], [2.982, 4.062, 0.0], [5.709, 7.839, 0.0], [2.729, 9.947, 0.0], [5.962, 1.955, 0.0], [5.926, 9.839, 0.0], [2.766, 2.062, 0.0], [2.847, 5.996, 0.0], [5.844, 5.906, 0.0], [5.802, 4.873, 1.519], [2.89, 7.029, 1.519], [7.328, 10.013, 1.519], [1.364, 1.888, 1.519], [4.192, 3.996, 1.519], [4.5, 7.906, 1.519], [1.58, 3.888, 1.519], [7.111, 8.013, 1.519], [4.309, 0.045, 1.519], [4.382, 11.857, 1.519], [4.339, 10.824, 3.038], [4.352, 1.078, 3.038], [2.982, 4.062, 3.038], [5.709, 7.839, 3.038], [2.729, 9.947, 3.038], [5.962, 1.955, 3.038], [5.926, 9.839, 3.038], [2.766, 2.062, 3.038], [2.847, 5.996, 3.038], [5.844, 5.906, 3.038], [5.802, 4.873, 4.557], [2.89, 7.029, 4.557], [7.328, 10.013, 4.557], [1.364, 1.888, 4.557], [4.192, 3.996, 4.557], [4.5, 7.906, 4.557], [1.58, 3.888, 4.557], [7.111, 8.013, 4.557], [4.309, 0.045, 4.557], [4.382, 11.857, 4.557], [4.353, 10.83, 6.071], [4.339, 1.052, 6.11], [2.994, 4.053, 6.05], [5.717, 7.835, 6.026], [2.742, 9.952, 6.086], [5.936, 1.965, 6.093], [5.941, 9.858, 6.101], [2.759, 2.053, 6.128], [2.838, 5.985, 6.086], [5.858, 5.897, 6.099], [7.342, 10.044, 7.56], [1.333, 1.863, 7.563], [4.49, 7.924, 7.534], [2.888, 7.039, 7.574], [5.81, 4.859, 7.607], [7.114, 8.035, 7.594], [1.578, 3.844, 7.646], [4.182, 4.011, 7.619], [4.399, 11.851, 7.622], [4.339, 0.062, 7.689], [5.718, 7.832, 8.992], [2.964, 4.093, 9.095], [5.804, 5.916, 9.134], [2.738, 9.928, 9.132], [2.771, 6.047, 9.14], [5.93, 9.882, 9.111], [4.328, 10.838, 9.161], [6.022, 1.89, 9.187], [2.926, 2.061, 9.278], [4.439, 0.967, 9.316], [4.461, 8.037, 10.407], [1.434, 3.867, 10.528], [7.231, 10.014, 10.528], [1.531, 1.852, 10.556], [7.054, 8.054, 10.577], [2.873, 7.201, 10.569], [5.689, 4.882, 10.652], [4.012, 4.223, 10.717], [4.514, 11.814, 10.693], [7.509, 11.844, 10.893], [5.464, 7.956, 12.288], [2.512, 4.576, 12.319], [6.113, 5.654, 12.344], [1.539, 1.902, 12.46], [3.156, 6.727, 12.409], [3.365, 11.582, 12.508], [7.046, 9.624, 12.589], [3.964, 9.506, 12.884], [4.013, 3.481, 13.467], [6.326, 10.934, 13.9], [2.606, 8.279, 14.008], [2.904, 1.812, 14.162], [5.36, 4.864, 14.312], [5.65, 7.838, 15.493], [6.689, 2.628, 16.277], [2.24, 4.604, 15.495], [4.283, 10.439, 15.5], [5.201, 0.522, 15.679], [6.904, 10.079, 16.311], [3.74, 6.357, 16.387], [6.519, 5.976, 17.854], [3.185, 8.806, 17.99], [4.126, 2.938, 17.775], [1.877, 0.142, 17.814], [1.336, 3.211, 18.788], [6.043, 9.01, 18.602], [3.618, 5.671, 18.867], [7.689, 11.653, 18.554], [2.827, 4.144, 21.278], [4.631, 7.502, 20.883], [7.071, 10.198, 21.103], [0.036, 1.543, 20.74], [2.988, 1.231, 20.337], [5.751, 4.676, 20.956], [1.729, 7.202, 20.47], [4.14, 10.568, 20.487], [6.952, 6.534, 23.409], [3.668, 9.189, 23.861], [5.426, 12.693, 23.246], [5.294, 3.216, 23.904], [2.401, 3.681, 24.242], [4.019, 6.044, 23.418], [6.581, 9.707, 23.941], [8.337, 12.058, 23.332]]}, "structure_relaxed_in_r2scan": {"lattice_angstrom": [[5.808, 0.0, 0.0], [2.884, 11.902, 0.0], [3.299, 6.577, 41.923]], "species": ["Au", "Au", "Au", "Er", "Er", "Er", "Au", "Au", "Ga", "Er", "Au", "Au", "Ga", "Au", "Er", "O", "Er", "O", "O", "O", "Er", "Er", "Er", "O", "O", "O", "O", "O", "O", "Ga", "Ga", "Ga", "O", "Ga", "O", "O", "Ga", "O", "Ga", "O", "O", "Ga", "O", "O", "Ga", "Ga", "Ga", "Ga", "Ga", "O", "O", "O", "O", "O", "O", "Ga", "Ga", "Ga", "Ga", "O", "O", "O", "O", "O", "O", "Ga", "Ga", "Ga", "Ga", "O", "O", "O", "O", "O", "O", "Ga", "Ga", "Ga", "Ga", "O", "O", "O", "O", "O", "O", "Ga", "Ga", "Ga", "Ga", "O", "O", "O", "O", "O", "O", "Ga", "Ga", "Ga", "Ga", "O", "O", "O", "O", "O", "O", "Ga", "Ga", "Ga", "Ga", "O", "O", "O", "O", "O", "O", "Ga", "Ga", "Ga", "Ga", "O", "O", "O", "O", "O", "O", "Ga", "Ga", "Ga", "Ga", "O", "O", "O", "O", "O", "O", "Ga", "Ga", "O", "Ga", "Ga", "O", "O", "O", "O", "O", "Ga", "Ga", "O", "O", "O", "O", "Ga", "O", "O", "Ga", "O", "O", "Ga", "Ga", "O", "Ga", "Ga", "O", "O", "O", "Er", "Er", "O", "O", "O", "Er", "O", "O", "O", "Ga", "Er", "Er", "Er", "Au", "Ga", "Au", "Au", "Au", "Ga", "Ga", "Er", "Er", "Er", "Er", "Au", "Au", "Au", "Au", "Er", "Er", "Er", "Er", "Au", "Au", "Au", "Au", "Er", "Er", "Er", "Er", "Au", "Au", "Au", "Au"], "cartesian_positions_angstrom": [[2.161, 1.086, -16.464], [7.096, 4.758, -16.432], [5.903, 10.25, -16.014], [4.213, 4.973, -15.948], [6.955, 7.523, -15.479], [0.149, -0.904, -15.921], [4.008, 8.066, -15.315], [4.752, 2.045, -15.601], [7.259, 10.001, -13.705], [1.481, 2.767, -14.232], [3.233, 0.504, -13.649], [5.618, 5.591, -13.501], [1.404, 7.625, -12.537], [2.673, 5.487, -13.598], [4.421, 9.366, -12.493], [6.469, 2.394, -12.312], [4.494, 3.026, -12.428], [2.92, 8.18, -11.406], [5.7, 8.162, -10.944], [3.962, 10.946, -10.907], [4.101, 6.269, -10.899], [1.738, 1.145, -10.949], [7.44, 10.103, -10.72], [3.821, 0.223, -10.597], [3.749, 4.036, -10.742], [6.054, 1.73, -9.279], [5.642, 6.003, -9.262], [2.799, 5.973, -9.173], [2.774, 2.113, -9.065], [4.359, 1.106, -9.095], [4.321, 10.587, -9.063], [3.011, 4.059, -9.018], [5.978, 9.799, -8.971], [5.829, 7.845, -8.981], [2.731, 9.764, -8.89], [4.415, 11.808, -7.664], [5.794, 4.961, -7.741], [1.53, 3.907, -7.684], [2.909, 6.988, -7.66], [4.494, 7.916, -7.584], [4.231, 3.989, -7.579], [1.339, 1.872, -7.679], [4.334, 0.057, -7.567], [7.118, 7.946, -7.541], [7.32, 10.032, -7.483], [4.349, 10.843, -6.087], [4.352, 1.106, -6.065], [2.988, 4.068, -6.066], [5.706, 7.8, -6.048], [2.751, 9.944, -6.022], [5.991, 1.932, -6.111], [5.928, 9.831, -6.049], [2.761, 2.084, -6.09], [2.859, 5.992, -6.089], [5.841, 5.879, -6.111], [5.802, 4.873, -4.557], [2.89, 7.029, -4.557], [7.328, 10.013, -4.557], [1.364, 1.888, -4.557], [4.192, 3.996, -4.557], [4.5, 7.906, -4.557], [1.58, 3.888, -4.557], [7.111, 8.013, -4.557], [4.309, 0.045, -4.557], [4.382, 11.857, -4.557], [4.339, 10.824, -3.038], [4.352, 1.078, -3.038], [2.982, 4.062, -3.038], [5.709, 7.839, -3.038], [2.729, 9.947, -3.038], [5.962, 1.955, -3.038], [5.926, 9.839, -3.038], [2.766, 2.062, -3.038], [2.847, 5.996, -3.038], [5.844, 5.906, -3.038], [5.802, 4.873, -1.519], [2.89, 7.029, -1.519], [7.328, 10.013, -1.519], [1.364, 1.888, -1.519], [4.192, 3.996, -1.519], [4.5, 7.906, -1.519], [1.58, 3.888, -1.519], [7.111, 8.013, -1.519], [4.309, 0.045, -1.519], [4.382, 11.857, -1.519], [4.339, 10.824, 0.0], [4.352, 1.078, 0.0], [2.982, 4.062, 0.0], [5.709, 7.839, 0.0], [2.729, 9.947, 0.0], [5.962, 1.955, 0.0], [5.926, 9.839, 0.0], [2.766, 2.062, 0.0], [2.847, 5.996, 0.0], [5.844, 5.906, 0.0], [5.802, 4.873, 1.519], [2.89, 7.029, 1.519], [7.328, 10.013, 1.519], [1.364, 1.888, 1.519], [4.192, 3.996, 1.519], [4.5, 7.906, 1.519], [1.58, 3.888, 1.519], [7.111, 8.013, 1.519], [4.309, 0.045, 1.519], [4.382, 11.857, 1.519], [4.339, 10.824, 3.038], [4.352, 1.078, 3.038], [2.982, 4.062, 3.038], [5.709, 7.839, 3.038], [2.729, 9.947, 3.038], [5.962, 1.955, 3.038], [5.926, 9.839, 3.038], [2.766, 2.062, 3.038], [2.847, 5.996, 3.038], [5.844, 5.906, 3.038], [5.802, 4.873, 4.557], [2.89, 7.029, 4.557], [7.328, 10.013, 4.557], [1.364, 1.888, 4.557], [4.192, 3.996, 4.557], [4.5, 7.906, 4.557], [1.58, 3.888, 4.557], [7.111, 8.013, 4.557], [4.309, 0.045, 4.557], [4.382, 11.857, 4.557], [4.349, 10.834, 6.09], [4.347, 1.046, 6.129], [2.991, 4.051, 6.08], [5.72, 7.836, 6.051], [2.732, 9.968, 6.078], [5.954, 1.939, 6.085], [5.938, 9.858, 6.073], [2.764, 2.046, 6.098], [2.84, 5.987, 6.076], [5.855, 5.891, 6.089], [7.339, 10.041, 7.59], [1.347, 1.859, 7.59], [4.498, 7.918, 7.531], [2.894, 7.037, 7.585], [5.808, 4.859, 7.617], [7.112, 8.029, 7.564], [1.582, 3.848, 7.616], [4.18, 4.013, 7.612], [4.393, 11.847, 7.626], [4.337, 0.063, 7.694], [5.724, 7.826, 9.021], [2.961, 4.098, 9.119], [5.794, 5.902, 9.128], [2.734, 9.92, 9.129], [2.77, 6.044, 9.127], [5.938, 9.889, 9.107], [4.326, 10.832, 9.187], [6.018, 1.898, 9.178], [2.904, 2.051, 9.235], [4.439, 0.961, 9.345], [4.454, 8.01, 10.396], [1.442, 3.88, 10.515], [7.237, 10.011, 10.574], [1.53, 1.865, 10.565], [7.042, 8.04, 10.542], [2.864, 7.19, 10.584], [5.681, 4.879, 10.677], [4.004, 4.221, 10.704], [4.527, 11.836, 10.685], [7.546, 11.838, 10.89], [5.446, 7.979, 12.289], [2.508, 4.578, 12.336], [6.085, 5.656, 12.339], [1.585, 1.93, 12.437], [3.104, 6.706, 12.398], [3.465, 11.595, 12.553], [6.972, 9.612, 12.536], [3.898, 9.485, 12.788], [4.034, 3.511, 13.402], [6.306, 11.017, 13.808], [2.612, 8.27, 13.979], [2.946, 1.856, 14.117], [5.342, 4.877, 14.302], [5.677, 7.767, 15.314], [6.65, 2.542, 16.155], [2.209, 4.584, 15.446], [4.342, 10.351, 15.56], [5.213, 0.478, 15.434], [6.969, 10.043, 16.245], [3.664, 6.423, 16.304], [6.516, 5.996, 17.915], [3.164, 8.801, 18.015], [4.153, 2.918, 17.746], [1.858, 0.145, 17.799], [1.306, 3.183, 18.656], [6.036, 9.043, 18.533], [3.681, 5.719, 18.776], [7.691, 11.682, 18.454], [2.823, 4.173, 21.074], [4.712, 7.58, 20.782], [7.119, 10.236, 20.961], [0.066, 1.573, 20.635], [3.027, 1.264, 20.222], [5.744, 4.728, 20.866], [1.786, 7.211, 20.405], [4.151, 10.625, 20.432], [6.906, 6.49, 23.226], [3.642, 9.146, 23.718], [5.399, 12.643, 23.063], [5.214, 3.184, 23.726], [2.329, 3.633, 23.972], [3.98, 5.997, 23.128], [6.552, 9.713, 23.785], [8.339, 12.016, 23.132]]}}], "notes_on_the_results": {"notes": ["in cell 1 one or more of the contact's atoms have at least four O neighbours, as in their oxide, which the mixed layer's thickness can miss; the barrier is that of this reacted interface", "in the cell part of the thin contact has sheared or left its crystal's sites, and the interface energy includes what that gained", "at electron barriers under 0.31 eV the Fermi level is inside r²SCAN's own conduction band, whose electrons may hold the barrier up", "in its cell the two crystals have mixed, so the interface isn't abrupt: the barrier there is that of the mixed layer found, and not of the contact's own crystal and face, and the interface energy includes the heat of that reaction, as far as this thin cell and short search let it go", "the search could add or remove atoms at the chemical potentials given, as if from a reservoir, and the interface energy includes what that gained; had the two crystals been their only source, with pure elements left over, the same cells would give −1.33 J/m², or less if those elements reacted in turn", "the valence edge is the highest level on the k-mesh, without spin–orbit coupling, so the gap and the hole barrier may be a little over this method's converged values", "the bulk lattices, and any relaxation that isn't's, with its printed forces, are from older builds, which hold a lanthanide's 4f shell in the core by other PAW files: pslibrary's, with an added f projector"]}, "run_times": ["structure search with the learned potential PET-MAD, 2 runs (200 to 209 atoms): 925 to 1,014 s each on 16 vCPUs (AMD EPYC).", "r²SCAN relaxation (209 atoms): 345 s on 16 vCPUs (Intel Xeon).", "r²SCAN single point of a contact's cell (209 atoms): 441 s on 32 vCPUs (Intel Xeon).", "r²SCAN single point of the bulk semiconductor in the DFT code (10 atoms): 6 s on 16 vCPUs (AMD EPYC).", "r²SCAN single points of the bulk references in the DFT code, 6 runs (1 to 10 atoms): 3 to 8 s each on 8 vCPUs (AMD EPYC, Intel Xeon)."]}